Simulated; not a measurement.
{"formula": "Hg3AsS4Cl", "space_group": "P6_3mc", "property": "an insulator's gap by GW with its levels iterated, and r²SCAN's screening held", "method": {"name": "evGW₀, starting from the crystal as relaxed in r²SCAN", "program": "VASP 6.6.1; our DFT code", "as_run": ["evGW₀, by VASP on top of our DFT code's G₀W₀, on the structure that r²SCAN relaxed in our DFT code, without spin–orbit coupling or phonons. The levels in G are iterated, while the orbitals and the screening stay r²SCAN's."], "by_quantity": ["band gap, least direct gap: evGW₀"], "in_general": "The quasiparticle levels are put back into the Green's function until they reproduce themselves, while the orbitals and the screening stay r²SCAN's. That suits s and p semiconductors, and fails where r²SCAN's bands are poor. Spin–orbit coupling and phonons are left out. On nine simple solids it missed measured gaps, with phonons' effect removed, by 0.1 eV on average and 0.4 at worst. Our DFT code calculates the first step and VASP the further cycles. Our own scripts extrapolate the first step in plane waves and k-points, add the cycles' change, and interpolate onto denser bands."}, "notes": ["evGW₀, by VASP on top of our DFT code's G₀W₀, on the structure that r²SCAN relaxed in our DFT code, without spin–orbit coupling or phonons. The levels in G are iterated, while the orbitals and the screening stay r²SCAN's."], "structure": {"cell": {"a": 7.511, "c": 9.263}, "sites": [["Hg", "6c", 0.4967, 0.5033, 0], ["As", "2a", 0, 0, 0.0166], ["S", "2b", "1/3", "2/3", 0.1349], ["S", "6c", 0.1487, 0.8513, 0.3853], ["Cl", "2b", "1/3", "2/3", 0.7115]], "relaxed_in": "r²SCAN", "starting_structure": "a measured one from the Crystallography Open Database"}, "values": {"band_gap_by_evGW₀_in_eV": 2.73, "least_direct_gap_by_evGW₀_in_eV": 3.17}, "notes_on_the_results": {"notes": ["Band gap by evGW₀: 2.73 eV, indirect, from K to a point near k = (0, 0, 0.25). The least direct gap is 3.17 eV, at Γ. Here k is in the reciprocal axes of the conventional cell.", "Between the two edge states r²SCAN gives a gap of 1.75 eV, one step of GW from it gives 2.60 and evGW₀ gives 2.73.", "One step keeps only the share Z of the correction, 0.76 at the top and 0.79 at the bottom, and iterating the levels restores part of the rest.", "Convergence: the first step is our DFT code's, extrapolated in its k-mesh and basis, with a remainder that is fitted to higher cutoffs in small cells. What the cycles add to it is VASP's, on 6 k-points with the screening cut off at 100 eV. The numerical error is about ±0.09 eV, its largest part from the first step's extrapolations."], "on_the_method": {"caveats": ["The numerical error is about ±0.09 eV, its largest part from the first step's extrapolations."], "uncertainty_of_the_calculation": {"band gap": "0.09 eV"}}}, "run_times": {"this_calculation": ["Our DFT code, G₀W₀@r²SCAN quasiparticle energies with their ground state, 4 runs (18 atoms): from 14 s (1 k-point, 1,134 bands, 100 eV screening cutoff) to 46 s (1 k-point, 2,284 bands, 165 eV screening cutoff) on 4 vCPUs (AMD EPYC), summing to 2.1 min.", "Our DFT code, G₀W₀@r²SCAN quasiparticle energies with their ground state, 2 runs (18 atoms): 58 s (18 k-points, 1,134 bands, 100 eV screening cutoff) and 89 s (1 k-point, 4,414 bands, 260 eV screening cutoff) on 16 vCPUs (AMD EPYC).", "Our DFT code, r²SCAN single point with band energies, 2 runs (18 atoms, 3×3×3 k-mesh): 11 s (bands at 3 k-points) and 14 s (bands at 4 k-points) on 4 vCPUs (AMD EPYC).", "Our DFT code, r²SCAN+SOC single point with band energies (18 atoms, 3×3×3 k-mesh, with a search for the band edges over many further k-points): 33 s on 16 vCPUs (AMD EPYC)."]}}